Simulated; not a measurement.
{"capacitor": "A film of polar (Pca2₁) ZrO₂ (111), 6 cation planes thick, at the polar bulk's lattice, between Ti(0001) electrodes", "model": "It's a periodic stack at 0 K, which starts as one domain with abrupt, coherent interfaces, though the search may move their outermost anions. One slab of the electrode joins the film's top to the next image's bottom, which shorts the capacitor. The cell's area is 45.7 Å², each plane has 4 of the film's cations, and the electrodes are strained onto it. Unless a change is named, the film starts stoichiometric, with each face ending in a whole plane of O, one for each outermost cation. Its polar axis is at about 55° to its normal. Polarisation is counted from the cubic fluorite's, with every O kept between its two planes of cations.", "method": "Plane-wave PAW DFT in VASP 6.6.1 at 520 eV, with 4 irreducible k-points, Gaussian smearing of 0.15 eV and no spin. For each face the learned potential PET-MAD proposed structures, from a basin-hopping search of the registry and the outermost atoms' places, at one orientation of the electrode. Where it found several low ones, they were ranked by three DFT steps each, in a film of 4 cation planes whose middle was held as in the bulk. The whole stack's atoms and its third cell vector were then relaxed in r²SCAN+rVV10, with PET-MAD proposing the steps. Every other method is a single point on that structure. A barrier is the distance from the Fermi level to the film's band edge, extrapolated to its outermost cations along the straight line of the electrostatic potential at its middle's atoms, whose slope is the field. In a polar (001) fluorite that line is fitted with a tail from each face, which falls to 31% a plane, so its field is the one that the middle would have without the faces' distortions. r²SCAN+rVV10's edges are those of a crystal that repeats the film's middle, on a Γ-centred mesh and without spin–orbit coupling. Each other method's edges are those, moved by its difference from r²SCAN+rVV10 in the bulk. r²SCAN+rVV10, PBEsol, LDA and RPBE, whose gaps are too small, are each self-consistent in the whole stack, as is TASK, whose gap is wider. The values with HSE06's edges keep r²SCAN+rVV10's potential and Fermi level in the stack. The polarisation is the Berry phase of the crystal that repeats the middle, and the displacement field adds the electrons' response to the film's field, by PBEsol's optical permittivity. A layer's offset is null where it lacks a fifth or more of the bulk's anions. A contact is a pair within 1.2 times the sum of its covalent radii, and isn't a bond where anions lie between two metals.", "known_errors": "These ideal interfaces miss our marks against measured ones, which are rough, oxidised and full of defects. Our 52 barriers with HSE06's edges are a mean of 0.6 eV (28%) off, counting three that we couldn't calculate as wholly wrong, and their changes between electrodes 0.47 eV (94%), with 71% of signs right. In GaN the Fermi level always came out too near the valence band, by up to 1.2 eV. In our own tests, HSE06 in the whole stack differed from its edges alone by a mean of 0.15 eV, and by up to 0.7 (25%). An electrode twice as thick moved two stacks' barriers by up to 0.07 eV (3%), and Quantum ESPRESSO matched VASP's PBEsol barriers to a mean of 0.01 eV (under 1%). The barriers' changes on switching also miss our mark. Eight are a mean of 0.7 eV (130%) from measured ones, which is worse than guessing no change. SrRuO₃'s screening length on BaTiO₃ is 2.1 and 3.4 times two measured ones. An electrode twice as thick moved two stacks' changes by 0.05 eV (14 and 10%). Faces of nearly the same energy can have very different barriers, and the search can miss a lower one. Between HfO₂, Hf₀.₅Zr₀.₅O₂ and ZrO₂ on one electrode, beyond the usual shift between those films, 30% of the barriers differed by over 0.25 eV (14% of their mean), and the worst by 2.5 eV, which can reverse the change on switching. So such a difference may come from the face that was found, and not from the film or electrode.", "numerical_checks": "The relaxation took 7 DFT points, and left a largest force of 0.020 eV/Å. A single point with spin ended with moments of up to 0.49 µB, on Ti, and an energy 0.121 eV a cell lower. A finer k-mesh moves PBEsol's barriers by up to 0.003 eV (0.1% of its gap), and the voltage across the film from 0.079 to 0.084 V (by 5%). Spin moves r²SCAN+rVV10's barriers by up to 0.025 eV (0.6% of its gap), and the voltage across the film from 0.101 to 0.111 V (by 10%).", "doubts": ["The electrode is strained by up to 7.4%.", "Some of these results are doubtful; see the notes after them."], "the_film's_bulk": {"lattice": "stress-free", "atoms_in_its_cell": 12, "that_cell's_r²SCAN+rVV10_edges_A": [5.269, 5.059, 5.081], "angles_deg": [90.0, 90.0, 90.0], "gaps_eV": {"r²SCAN+rVV10": 4.39, "PBEsol": 3.83, "LDA": 3.79, "RPBE": 3.93, "TASK": 5.1, "HSE06": 5.53}, "the_polar_phase's_r²SCAN+rVV10_polarisation_across_the_film_uC_per_cm2": 31.7, "its_PBEsol_optical_permittivity": 5.53}, "the_electrodes": {"crystal": "hcp Ti", "face": "Ti(0001)", "r²SCAN+rVV10_bulk_a_b_c_A": [2.927, 2.927, 4.626], "principal_strains_to_fit_the_film_percent": [-5.0, -7.4], "atomic_planes": 6, "atoms_in_its_first_plane": {"Ti": 7}}, "on_switching": {"about": "The downward state is the upward one inverted. Each polarity has its own lowest interfaces, so these include any change in their bonding or registry, which a real electrode may not follow. The effective screening length is ε₀ times the barrier's change over the displacement field's, and is negative where that bonding outweighs the imperfect screening.", "either_electrode": {"electron_barrier_with_the_polarisation_pointing_away_less_towards_it_eV": {"r²SCAN+rVV10": -0.1, "PBEsol": -0.08, "LDA": -0.08, "RPBE": -0.08, "TASK": -0.1, "the_methods_agree_in_sign": "yes", "PBEsol_on_a_finer_k-mesh": -0.08, "r²SCAN+rVV10_with_spin": -0.11}, "r²SCAN+rVV10_effective_screening_length_A": -0.013}}, "polarised_upwards": {"outcome": "It stays polar, with 108% of the bulk's polarisation across its middle.", "between_the_outermost_cation_planes_A": 14.82, "barriers_at_the_bottom_and_top_eV": {"HSE06's edges on r²SCAN+rVV10's line-up": {"for_electrons": [1.32, 1.42], "for_holes": [4.19, 4.09]}, "r²SCAN+rVV10": {"for_electrons": [0.91, 1.01], "for_holes": [3.46, 3.36]}, "PBEsol": {"for_electrons": [0.75, 0.83], "for_holes": [3.05, 2.98]}, "LDA": {"for_electrons": [0.72, 0.79], "for_holes": [3.05, 2.97]}, "RPBE": {"for_electrons": [0.8, 0.88], "for_holes": [3.11, 3.03]}, "TASK": {"for_electrons": [1.14, 1.25], "for_holes": [3.93, 3.83]}, "PBEsol_on_a_finer_k-mesh": {"for_electrons": [0.75, 0.83], "for_holes": [3.06, 2.97]}, "r²SCAN+rVV10_with_spin": {"for_electrons": [0.88, 0.99], "for_holes": [3.49, 3.38]}}, "upward_field_in_the_film_MV_per_cm": {"r²SCAN+rVV10": 0.7, "PBEsol": 0.5, "LDA": 0.5, "RPBE": 0.6, "TASK": 0.7}, "r²SCAN+rVV10_in_the_middle": {"upward_polarisation_of_its_structure_at_no_field_uC_per_cm2": 34.1, "upward_displacement_field_uC_per_cm2": 34.4, "strain_across_the_film_percent": -0.1}, "r²SCAN+rVV10_cation_planes_from_the_bottom": {"height_A": [0.0, 2.97, 5.94, 8.9, 11.85, 14.82], "cations'_offset_above_their_layer's_anions_A": [0.2, 0.18, 0.18, 0.18, 0.18, -0.16], "that_offset_in_the_bulk_A": [0.17, 0.17, 0.17, 0.17, 0.17, 0.17], "states_at_the_Fermi_level_per_eV_and_cation": [0.14, 0.0061, 0.00041, 0.00071, 0.013, 0.21], "cations'_mean_Bader_charge_e": [2.4, 2.67, 2.68, 2.68, 2.67, 2.05]}, "r²SCAN+rVV10_interfaces": {"bottom": {"outermost_cations_to_the_electrode's_first_plane_A": 2.83, "that_plane's_buckling_A": 1.62, "outermost_non-metals'_heights_beyond_those_cations_A": {"O": [0.6, 0.69, 1.19, 1.36]}, "contacts_from_the_film_to_the_electrode": [{"pair": "O–Ti", "per_nm2": 17.5, "shortest_and_mean_A": [1.97, 2.08]}, {"pair": "Zr–Ti", "per_nm2": 39.4, "shortest_and_mean_A": [3.0, 3.4]}], "Bader_charge_of_the_electrode's_nearer_half_e_per_nm2": 4.49, "outermost_non-metals'_mean_Bader_charges_e": {"O": -1.39}, "search": "PET-MAD relaxed 192 structures, and DFT tried 4. In J/m² over the chosen one they had 0.00, 0.16, 0.34, 0.38 in r²SCAN+rVV10, roughly, and 0.00, 0.01, 0.05, 0.06 on PET-MAD."}, "top": {"outermost_cations_to_the_electrode's_first_plane_A": 2.65, "that_plane's_buckling_A": 1.22, "outermost_non-metals'_heights_beyond_those_cations_A": {"O": [0.0, 1.01, 1.39, 2.65]}, "contacts_from_the_film_to_the_electrode": [{"pair": "O–Ti", "per_nm2": 26.3, "shortest_and_mean_A": [1.98, 2.17]}, {"pair": "Zr–Ti", "per_nm2": 41.6, "shortest_and_mean_A": [2.88, 3.34]}], "this_face_has_reacted": "The electrode took 1 of the film's O in each cell, against 4 of its cations in a plane.", "Bader_charge_of_the_electrode's_nearer_half_e_per_nm2": 4.9, "outermost_non-metals'_mean_Bader_charges_e": {"O": -1.41}, "search": "PET-MAD relaxed 192 structures, and DFT tried 4. In J/m² over the chosen one they had 0.14, 0.44, 0.00, 0.54 in r²SCAN+rVV10, roughly, and -0.06, -0.00, 0.00, 0.00 on PET-MAD."}}, "r²SCAN+rVV10_structure": {"formula": "O48Zr24Ti42", "cell_A": [[-3.504, 6.256, 0.0], [-7.305, 0.0, 0.0], [2.233, 0.322, 33.322]], "only_these_atoms_are_printed": "those from 0.7 Å inside the outermost cations' planes to 3.7 Å outside", "atoms_x_y_z_A": "Ti -8.13 5.55 -3.18; Ti -2.39 1.24 -2.93; Ti -7.46 2.91 -2.63; Ti -3.42 3.73 -2.57; Ti -5.24 1.67 -2.53; Ti -5.69 4.92 -2.16; O -7.72 4.55 -1.36; O -1.16 1.82 -1.19; O -3.17 4.25 -0.69; O -5.47 1.26 -0.60; Zr -7.28 0.09 -0.44; O -5.43 5.31 -0.21; Zr -3.73 0.08 0.02; Zr -4.97 3.19 0.18; Zr -8.82 3.34 0.24; O -3.24 2.03 0.63; Zr -6.47 4.31 14.63; Zr -3.09 4.48 14.68; O -8.48 3.55 14.82; Zr -0.86 1.29 14.94; Zr -4.66 1.37 15.01; O -4.78 3.52 15.83; O -2.68 1.62 16.21; Ti -8.40 4.02 16.75; Ti -9.84 6.21 17.11; Ti -4.73 4.88 17.34; Ti -6.93 6.21 17.38; O -4.96 1.34 17.47; Ti -3.56 2.80 17.82; Ti -6.35 2.80 17.88; Ti -1.31 1.44 17.97"}}, "notes_on_the_results": {"doubts": ["In this stack, the bottom electrode's planes 1, 2, 3 and 4, counted from the film, rearranged, with atoms up to 0.9 Å (rms) from its crystal's sites.", "In this stack, the top electrode's planes 1, 2, 3 and 4, counted from the film, rearranged, with atoms up to 0.7 Å (rms) from its crystal's sites.", "In this stack, the top face reacted in the search and isn't abrupt, as the electrode took 1 of the film's O in each cell, against 4 of its cations in a plane."]}, "run_times": ["r²SCAN+rVV10 relaxation of the film's bulk crystal in VASP (12 atoms): 715 s on 32 vCPUs (AMD EPYC).", "r²SCAN+rVV10, PBEsol, LDA, RPBE, TASK band edges of the film's bulk crystal in VASP (12 atoms): 106 s on 32 vCPUs (AMD EPYC).", "HSE06 band edges of the film's bulk crystal in VASP (12 atoms): 2,530 s on 32 vCPUs (AMD EPYC).", "r²SCAN+rVV10 Berry phases and PBEsol optical permittivity of the film's bulk crystal in VASP (12 atoms): 964 s on 32 vCPUs (AMD EPYC).", "r²SCAN+rVV10 relaxation of an electrode's bulk crystal in VASP (2 atoms): 327 s on 16 vCPUs (AMD EPYC).", "search for an interface's structure with the learned potential PET-MAD, 2 runs (78 atoms): 409 to 428 s each on 32 vCPUs (AMD EPYC).", "first relaxation of a capacitor with the learned potential PET-MAD, 8 runs (90 to 114 atoms): 14 to 25 s each on 8 vCPUs (AMD EPYC, Intel Xeon).", "r²SCAN+rVV10 relaxation of a capacitor in VASP, with steps from PET-MAD, 9 runs (90 to 114 atoms): 1,898 to 5,205 s each on 32 vCPUs (AMD EPYC, Intel Xeon).", "r²SCAN+rVV10 single point of a capacitor in VASP, with Bader charges by critic2 (114 atoms): 1,087 s on 32 vCPUs (AMD EPYC).", "PBEsol, LDA, RPBE single points of a capacitor in VASP (114 atoms): 1,697 s on 32 vCPUs (AMD EPYC).", "PBEsol single point of a capacitor in VASP (114 atoms): 1,952 s on 32 vCPUs (AMD EPYC).", "r²SCAN+rVV10 single point of a capacitor with spin in VASP (114 atoms): 3,280 s on 32 vCPUs (AMD EPYC).", "TASK single point of a capacitor in VASP (114 atoms): 1,780 s on 32 vCPUs (Intel Xeon).", "r²SCAN+rVV10 band edges and Berry phase of a crystal that repeats the film's middle in VASP (12 atoms): 89 s on 32 vCPUs (Intel Xeon)."]}